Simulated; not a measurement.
{"series": "Capture at the (+3/+2) level of interstitials in α-Al₂O₃", "what_changes": "the atom that is put in", "about": "These values are gathered from the members' own records, and the series may have further members that aren't given here. A pair of members is compared in the methods that have both. The methods disagree on it if two put it in opposite orders, each by more than any stated margin, and it's otherwise too close to tell if one is within that margin. Signs are counted likewise. A percentage is null where the mean size is within the margin. Agreement between methods doesn't show that they're right.", "quantities": [{"quantity": "the level above the valence band, in eV"}, {"quantity": "the mean of the two charges' relaxation energies, in eV"}, {"quantity": "the classical barrier to capturing an electron, in eV, where the level is in the gap and the curves give one under 2.5", "methods_and_checks": ["DFT, in supercells of 120 to 224 sites, with the screened hybrid HSE06, r²SCAN with 1/ε∞ of exact exchange (DD-r²SCAN), the middle-range hybrid HISS and plain r²SCAN. Each has its own band edges and its own curves, along the line between the two charges' minima. A small v is a vacancy. These missed their lab check: half of 16 in HSE06 were 0.12 to 2.3 eV where the measured activation energy is under 0.09, so a high one doesn't show that the real capture is slow."], "members": [{"member": "C_i", "note": "Its own record has further notes. HSE06's is over 2.5.", "r²SCAN": 2.36}, {"member": "N_i", "note": "Its own record has further notes. HSE06's is 0.1 to 0.7, by where the extension begins."}, {"member": "Al_i", "note": "+2 is never the stable charge. HSE06's is 0.2 to 0.3, by where the extension begins. DD-r²SCAN's, HISS's and r²SCAN's rest on an extended curve."}, {"member": "Fe_i", "note": "Its own record has further notes. HSE06's is over 2.5."}, {"member": "Ni_i", "note": "Its own record has further notes. HSE06's is over 2.5."}, {"member": "Cu_i", "note": "HSE06's is over 2.5."}, {"member": "Mo_i", "note": "Its own record has further notes. HSE06's is over 2.5."}, {"member": "Ag_i", "note": "Its own record has further notes. HSE06's is over 2.5."}, {"member": "Pt_i", "note": "Its own record has further notes. HSE06's and r²SCAN's rest on an extended curve."}]}, {"quantity": "the classical barrier to capturing a hole, in eV, where the level is in the gap and the curves give one under 2.5"}]}